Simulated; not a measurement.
{"step": "Al(N(CH3)2)2* → Al(N(CH3)2)* + N(CH3)2*", "face": "γ-TiAl(110)", "about": "Part of a network of reactions for the thermal atomic layer deposition of TiAl on itself. The slab was cut from the crystal at rev-vdW-DF2's lattice (a = 2.808, c = 4.064 Å), and is 8.4 Å thick, with its lowest 57% of atoms held and Al outermost. Its indices are those of the usual four-atom cell, whose a is √2 times that one. In rev-vdW-DF2 it had the lowest surface energy, by only 1 to 3%, of 8 endings of 5 low-index faces that aren't polar, each in its smallest cell, at chemical potentials midway between those of the film's equilibria with its two neighbouring solids. In rev-vdW-DF2's tests of this slab with Cl, CO and an adatom, a finer k-mesh than the energies' moved an energy of adsorption by up to 0.02 eV (1.3%), a wider cell (where the site was the same) by 0.02 eV (1.4%), and more held layers by 0.09 eV (6.0%), where the percentages are of those energies' mean size. The film is taken to be this form of the crystal, though it may grow in another, or be amorphous. The clean slab has no moment in rev-vdW-DF2, but r²SCAN+rVV10 has a magnetic state that is 5 meV an atom lower, which isn't used.", "method": "Plane-wave PAW DFT in our DFT code. rev-vdW-DF2 made the structures and vibrations, from starts that learned potentials proposed, and r²SCAN+rVV10, optB88-vdW and RPBE are single points on those structures. optB88-vdW is close kin to rev-vdW-DF2, so their agreement shows little, and RPBE has no dispersion, so it binds large fragments too weakly. A star marks what is adsorbed. Each fragment is alone in its cell on a clean face, where a film that grows is crowded and rough. Energies are electronic, with no zero-point energy unless they say so. The slab is Al48Ti36, with its lowest 48 atoms held, in a cell of 1.37 nm² by 25 Å, with a dipole correction. Its k-mesh is 2×2 shifted for structures and 3×3 for energies, which are extrapolated from a Gaussian smearing of 0.2 eV. Each energy had a search for lower electronic states. rev-vdW-DF2's also tested for a magnet, and the other methods have spin only where it found one. Wavenumbers are with the slab held still, so by the reduced mass the stretch of a bond to one of its atoms is too low, by up to about half where that atom is much the lighter. Reactants and products are each at their lowest found, and apart, from runs that aren't among those timed here. Atoms count as bonded within 1.22 times the sum of their covalent radii plus 0.1 Å, and hollows of different stacking aren't told apart.", "search": "The learned potential PET-MAD began 18 scans and 40 guesses with the bonds half made, and refined the lowest, which it also tried at 24 other places. Another learned potential climbed from 32 copies of the lowest tops. DFT tried 4 of the lowest paths, and a lower one may exist. Moves between sites and conformers are taken to be faster than the step. One calculator jumped between all these structures, which is the likely cause of any warning on its trajectory's energy.", "known_errors": ["Against 15 barriers of small molecules on Ru, Rh, Ir and NiAl, derived from measurements (three are those of functionals that match molecular beams, one of them RPBE), the mean absolute error was 0.41 eV (46% of the mean size) in rev-vdW-DF2, 0.50 (55%) in r²SCAN+rVV10, 0.35 (39%) in optB88-vdW and 0.16 (18%) in RPBE. On average rev-vdW-DF2 put the 7 from the gas 0.56 eV (77%) too low, the 5 splittings on the surface 0.29 eV (31%) too low and the 3 recombinations 0.28 eV (22%) too high. In rev-vdW-DF2, 29 differences between them of over 0.2 eV (0.87 on average) were 58% off, and 86% had the right sign. So rev-vdW-DF2 missed our pass mark (0.2 eV and 25%, with differences under 50% off and 85% right in sign). RPBE met it. Trends between faces are barely tested. No measured case had a halogen, a precursor or a large ligand, or was on Mo or a silicide.", "In all 26 whole reactions that were checked against tabulated enthalpies (of metal halides, carbonyls and RuO₄), all four methods put the way from the gaseous precursor to the film too far uphill, by a mean 1.6 to 1.9 eV a molecule (47% to 57% of the mean size). Their spread doesn't show this error, and how it's shared among the steps is unknown.", "A random 162 steps were searched again on PET-MAD alone, about three times as hard and from another seed. In rev-vdW-DF2 its top was over 0.1 eV lower (about 14% of a typical barrier) in 24, and that much higher in 11. Only 10 of the lower ones were converged saddles that lead to the products, and those were at most 0.5 eV lower.", "As a test of the program alone, VASP made r²SCAN+rVV10 single points on the same structures for 1099 steps of smaller fragments without spin. Its barriers differed from our DFT code's by a mean 0.004 eV (0.6% of their mean size), and by at most 0.03."], "outcome": "The top is a saddle that was converged on DFT's forces, with a negative curvature along its mode. DFT relaxations from its two sides gave the structures before and after it. Those could stop at 0.05 eV/Å, so either may be a shelf and no true minimum.", "top_above_the_reactants_eV": {"rev-vdW-DF2": 1.17, "r²SCAN+rVV10": 1.26, "optB88-vdW": 1.15, "RPBE": 0.98, "range": "0.28 eV, 25% of their mean size (0.11 eV without RPBE)"}, "reaction_energy_eV": {"rev-vdW-DF2": 0.62, "r²SCAN+rVV10": 0.71, "optB88-vdW": 0.65, "RPBE": 0.68, "range": "0.09 eV, 14% of their mean size (0.09 eV without RPBE)", "signs": "agree"}, "rates": {"about": "By transition-state theory, at kT/h over the highest in free energy of the top and the two sides, with no tunnelling, diffusion or count of equivalent paths. Where two fragments meet, a constant is per site, and is to be multiplied by both coverages. The adsorbate's atoms vibrate harmonically on a rigid slab, with imaginary modes and those under 50 cm⁻¹ raised to that, which understates the entropy of what is loosely bound.", "°C": [200, 300, 400], "forward": {"rev-vdW-DF2_zero_point_change_to_the_top_eV": -0.06, "rev-vdW-DF2_prefactor_over_the_top_at_300_°C_per_s": "1.8e+14", "log10_rate_constant_per_s": {"rev-vdW-DF2": [2.4, 4.5, 6.0], "r²SCAN+rVV10": [1.4, 3.7, 5.3], "optB88-vdW": [2.6, 4.7, 6.2], "RPBE": [4.4, 6.2, 7.5], "range": [3.0, 2.5, 2.2], "range_without_RPBE": [1.2, 1.0, 0.9]}}, "backward": {"rev-vdW-DF2_zero_point_change_to_the_top_eV": -0.06, "rev-vdW-DF2_prefactor_over_the_top_at_300_°C_per_s": "1.3e+14", "log10_rate_constant_per_s": {"rev-vdW-DF2": [8.8, 9.8, 10.5], "r²SCAN+rVV10": [8.7, 9.7, 10.4], "optB88-vdW": [9.3, 10.2, 10.8], "RPBE": [11.5, 12.0, 12.3], "range": [2.8, 2.3, 1.9], "range_without_RPBE": [0.6, 0.5, 0.4]}}}, "in_rev-vdW-DF2": {"apart": {"Al(N(CH3)2)2*": "Al to 4 Al and 1 Ti; N to 1 Al (×2)", "Al(N(CH3)2)*": "Al to 4 Al and 1 Ti; N to 1 Al", "N(CH3)2*": "N to 2 Al"}, "along_the_path": {"before": {"eV_against_the_top_on_the_structures_mesh": -1.16, "parting_Al1–N6_Å": 1.95, "bonded": "Al to 4 Al and 1 Ti; N to 1 Al (×2)"}, "top": {"eV_against_the_top_on_the_structures_mesh": 0.0, "parting_Al1–N6_Å": 3.39, "bonded": "Al to 4 Al and 1 Ti; N to 1 Al"}, "after": {"eV_against_the_top_on_the_structures_mesh": -0.51, "parting_Al1–N6_Å": 3.96, "bonded": "Al to 4 Al and 2 Ti; N to 2 Al"}}, "at_the_top": {"bonds_to_the_slab_Å": {"Al1–Ti(s)": [2.58], "Al1–Al(s)": [2.68, 2.71, 3.04, 3.04], "N6–Al(s)": [1.86]}, "own_bonds_Å": {"C2–N6": 1.45, "N6–C7": 1.45, "Al1–N15": 1.8, "C11–N15": 1.45, "N15–C16": 1.45}, "bader_charge_e": -0.92, "bader_charges_e": {"Al1": 0.62, "C2": 0.34, "N6": -1.36, "C7": 0.33, "C11": 0.36, "N15": -1.41, "C16": 0.35}, "work_function_eV": {"clean": 4.29, "with_it": 4.02}, "d_band_centre_of_the_bonded_atoms_when_clean_eV": 1.13, "largest_move_of_a_slab_atom_Å": 0.26, "wavenumbers_cm-1": "58i 40 58 62 83 91 115 143 158 163 171 210 227 233 261 268 279 283 374 490 634 939 974 1038 1052 1063 1073 1106 1119 1140 1158 1222 1255 1382 1394 1402 1408 1412 1418 1420 1420 1432 1446 1451 1465 2845 2849 2852 2856 2876 2886 2889 2894 2967 2971 2975 2978", "structure_Å": "Al1 0.00 0.00 1.21; C2 3.40 -2.32 2.85; H3 4.21 -1.84 2.29; H4 3.75 -3.32 3.19; H5 3.20 -1.72 3.76; N6 2.21 -2.44 2.02; C7 1.11 -3.02 2.77; H8 0.85 -2.41 3.65; H9 0.21 -3.12 2.14; H10 1.36 -4.04 3.14; C11 1.06 0.58 3.80; H12 0.92 1.57 4.28; H13 1.97 0.62 3.19; H14 1.23 -0.16 4.62; N15 -0.09 0.21 2.99; C16 -1.31 0.10 3.77; H17 -1.21 -0.67 4.57; H18 -1.57 1.05 4.27; H19 -2.16 -0.19 3.13; Ti(s) 0.10 -0.52 -1.31; Al(s) 2.23 0.92 -0.03; Al(s) -2.20 0.90 -0.03; Al(s) 2.15 -1.91 0.24; Al(s) -2.05 -1.88 -0.01"}}, "run_times": ["a search for a fragment's poses with the learned potential PET-MAD (103 atoms): 878 s on 16 vCPUs (AMD EPYC).", "a search for a step's saddles with the learned potential PET-MAD (103 atoms): 1,319 s on 16 vCPUs (AMD EPYC).", "rev-vdW-DF2 search for a saddle and its ends in our DFT code, with the learned potential PET-MAD choosing the steps, 2 runs (103 atoms): 445 to 725 s each on 16 vCPUs (AMD EPYC).", "rev-vdW-DF2 relaxation of a slab in our DFT code (84 atoms): 24 s on 16 vCPUs (AMD EPYC).", "rev-vdW-DF2 single point on a slab in our DFT code, with a search for lower electronic states, 3 runs (84 to 103 atoms): 22 to 470 s each on 16 vCPUs (AMD EPYC, Intel Xeon).", "r²SCAN+rVV10 single point on a slab in our DFT code, with a search for lower electronic states, 2 runs (84 to 103 atoms): 85 to 168 s each on 16 vCPUs (AMD EPYC).", "optB88-vdW single point on a slab in our DFT code, with a search for lower electronic states, 2 runs (84 to 103 atoms): 35 to 45 s each on 16 vCPUs (AMD EPYC).", "RPBE single point on a slab in our DFT code, with a search for lower electronic states, 2 runs (84 to 103 atoms): 26 to 49 s each on 16 vCPUs (AMD EPYC).", "searches for saddles and their ends with a learned potential, and not DFT (103 atoms): 15 s on one shared H100.", "rev-vdW-DF2 force constants of an adsorbate by finite differences in our DFT code, 4 runs (103 atoms): 542 to 1,350 s each on 16 vCPUs (AMD EPYC, Intel Xeon)."]}